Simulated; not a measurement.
{"formula": "RbMnF3", "space_group": "Pm-3m", "property": "the electronic and static permittivities, Born charges and optical vibrations at Γ", "method": {"name": "the dielectric response, starting from the crystal as relaxed in HSEsol", "program": "our DFT code", "run_in": "HSEsol", "as_run": ["Our DFT code calculated the response to a field and the vibrations at Γ by perturbation theory in HSEsol, for the relaxed crystal, in its magnetic order."], "by_quantity": ["birefringence: HSEsol, of the electrons alone, at long wavelengths; in size", "refractive index: HSEsol, of the electrons alone, at long wavelengths"], "in_general": "Perturbation theory gives the electronic permittivity and, except in most magnets, the Born charges. Where it can't take the ground state's functional, another stands in. Harmonic vibrations give the ions' part. Against measurements, r²SCAN's electronic permittivity was typically 5% off (HSE06's 2%), at worst 31% high or 66% low, and the top frequency 3%. Across 120 crystals, r²SCAN's static permittivity was typically 4% off below 20, and 21% above. Our DFT code gives the electrons' response and force constants. A repeat uses VASP. Our own scripts take slopes where runs give only forces or Berry phases, impose symmetry and sum rules, find the modes, and apply Gonze and Lee's formulas."}, "structure": {"cell": {"a": 4.198}, "sites": [["Rb", "1a", 0, 0, 0], ["Mn", "1b", 0.5, 0.5, 0.5], ["F", "3c", 0, 0.5, 0.5]], "relaxed_in": "HSEsol", "starting_structure": "a calculated one from the Materials Project"}, "values": {"electronic_permittivity": 2.31, "static_permittivity": 8.4, "refractive_index": 1.521, "birefringence": 0, "lowest_optical_vibration_at_Γ_in_cm⁻¹": 104, "highest_vibration_at_Γ_without_the_longitudinal_shift_in_cm⁻¹": 385, "highest_vibration_at_Γ_with_the_longitudinal_shift_in_cm⁻¹": 471}, "notes_on_the_results": {"notes": ["Our DFT code calculated the response to a field and the vibrations at Γ by perturbation theory in HSEsol, for the relaxed crystal, in its magnetic order.", "Electronic permittivity ε∞, with the ions held: 2.31. Well below the gap and above the vibrations, the mean gives a refractive index of 1.521.", "Born charges in e, as means over directions: Rb +1.26, Mn +2.38, F −1.21 (principal values −1.75, −0.94 and −0.94).", "Static permittivity, with the ions free and the cell held: 8.40. Of the 6.08 that the ions add to the mean, 2.93 comes from the vibration at 189 cm⁻¹ (kinetic energy 61% F and 39% Mn), 2.34 from that at 104 cm⁻¹ (57% Rb, 24% F and 19% Mn) and 0.81 from that at 385 cm⁻¹ (86% F and 14% Mn). The polar vibrations' mean frequency, weighted by what each adds and taken over inverse squares, is 141 cm⁻¹.", "Optical vibrations at Γ, without the longitudinal shift, in cm⁻¹: 104* (×3), 145 (×3), 189* (×3), 385* (×3). Those marked * are infrared-active. The lowest one's kinetic energy is 57% Rb, 24% F and 19% Mn, and the highest one's 86% F and 14% Mn. With the field that a long polar wave brings, the highest frequency in any direction is 471 cm⁻¹, and that vibration's kinetic energy is 74% F and 25% Mn."]}, "run_times": {"this_calculation": ["Our DFT code, HSEsol DFPT Γ-point phonons with their ground state (10 atoms, 4×4×4 k-mesh, spin-polarised): 8.5 min on 32 vCPUs (Intel Xeon).", "Our DFT code, HSEsol single point (10 atoms, 16 k-points, spin-polarised): 12 s on 16 vCPUs (Intel Xeon).", "Our DFT code, HSEsol DFPT permittivity and Born charges with their ground state (10 atoms, 16 k-points, spin-polarised): 31 s on 16 vCPUs (AMD EPYC).", "Together these used 4.7 vCPU-hours."]}}